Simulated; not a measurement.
{"series": "Capture at the levels of Se_Si in SiGe, ordered as zinc blende (the real alloy is random)", "what_changes": "the charge", "about": "These values are gathered from the members' own records, and the series may have further members that aren't given here. A pair of members is compared in the methods that have both. The methods disagree on it if two put it in opposite orders, each by more than any stated margin, and it's otherwise too close to tell if one is within that margin. Signs are counted likewise. A percentage is null where the mean size is within the margin. Agreement between methods doesn't show that they're right.", "quantities": [{"quantity": "the level above the valence band, in eV", "methods_and_checks": ["DFT, in supercells of 120 to 224 sites, with the screened hybrid HSE06, r²SCAN with 1/ε∞ of exact exchange (DD-r²SCAN), the middle-range hybrid HISS and plain r²SCAN. Each has its own band edges and its own curves, along the line between the two charges' minima. A small v is a vacancy. HSE06's levels passed their lab check, missing 55 measured ones, mostly in Si, Ge and GaN, by 0.13 eV on average (10% of the gap), while HISS's and r²SCAN's failed it. HSE06's differences within a host missed by 0.14 eV, nearly their own mean size, its only three in oxides were about 0.4 eV too shallow, and no gate oxide or silicon nitride was checked."], "members": [{"member": "(+2/+1)", "HSE06": 0.43, "DD-r²SCAN": 0.35, "HISS": 0.65, "r²SCAN": 0.15}, {"member": "(+1/0)", "HSE06": 0.79, "DD-r²SCAN": 0.74, "HISS": 1.04, "r²SCAN": 0.51}], "agreement": {"margin": 0.03, "all methods": {"on_each_member's_sign": {"disagree": 0}, "on_each_pair's_order": {"disagree": 0}}, "DD-r²SCAN against HSE06": {"on_each_member's_sign": {"disagree": 0}, "on_each_pair's_order": {"disagree": 0}, "mean_difference": -0.065, "mean_absolute_difference_as_percent_of_the_mean_size": 10.7, "mean_absolute_difference_in_changes_between_members_as_percent_of_their_mean_size": 8.3}, "HISS against HSE06": {"on_each_member's_sign": {"disagree": 0}, "on_each_pair's_order": {"disagree": 0}, "mean_difference": 0.235, "mean_absolute_difference_as_percent_of_the_mean_size": 38.5, "mean_absolute_difference_in_changes_between_members_as_percent_of_their_mean_size": 8.3}, "r²SCAN against HSE06": {"on_each_member's_sign": {"disagree": 0}, "on_each_pair's_order": {"disagree": 0}, "mean_difference": -0.28, "mean_absolute_difference_as_percent_of_the_mean_size": 45.9, "mean_absolute_difference_in_changes_between_members_as_percent_of_their_mean_size": 0.0}}}, {"quantity": "the mean of the two charges' relaxation energies, in eV", "methods_and_checks": ["DFT, in supercells of 120 to 224 sites, with the screened hybrid HSE06, r²SCAN with 1/ε∞ of exact exchange (DD-r²SCAN), the middle-range hybrid HISS and plain r²SCAN. Each has its own band edges and its own curves, along the line between the two charges' minima. A small v is a vacancy. These missed their lab check: 20 in HSE06, mostly in GaN, were too large by 0.17 eV on average (53% of their mean), as an offset and not a factor, though changes within a host were good to 28%."], "members": [{"member": "(+2/+1)", "HSE06": 0.03, "DD-r²SCAN": 0.03, "HISS": 0.03, "r²SCAN": 0.03}, {"member": "(+1/0)", "HSE06": 0.02, "DD-r²SCAN": 0.03, "HISS": 0.03, "r²SCAN": 0.02}], "agreement": {"margin": 0.03, "all methods": {"on_each_member's_sign": {"agree": 0, "disagree": 0}, "on_each_pair's_order": {"agree": 0, "disagree": 0}}, "DD-r²SCAN against HSE06": {"on_each_member's_sign": {"agree": 0, "disagree": 0}, "on_each_pair's_order": {"agree": 0, "disagree": 0}, "mean_difference": 0.005, "mean_absolute_difference_as_percent_of_the_mean_size": null, "mean_absolute_difference_in_changes_between_members_as_percent_of_their_mean_size": null}, "HISS against HSE06": {"on_each_member's_sign": {"agree": 0, "disagree": 0}, "on_each_pair's_order": {"agree": 0, "disagree": 0}, "mean_difference": 0.005, "mean_absolute_difference_as_percent_of_the_mean_size": null, "mean_absolute_difference_in_changes_between_members_as_percent_of_their_mean_size": null}, "r²SCAN against HSE06": {"on_each_member's_sign": {"agree": 0, "disagree": 0}, "on_each_pair's_order": {"agree": 0, "disagree": 0}, "mean_difference": 0.0, "mean_absolute_difference_as_percent_of_the_mean_size": null, "mean_absolute_difference_in_changes_between_members_as_percent_of_their_mean_size": null}}}, {"quantity": "the classical barrier to capturing a hole, in eV, where the level is in the gap and the curves give one under 2.5", "methods_and_checks": ["DFT, in supercells of 120 to 224 sites, with the screened hybrid HSE06, r²SCAN with 1/ε∞ of exact exchange (DD-r²SCAN), the middle-range hybrid HISS and plain r²SCAN. Each has its own band edges and its own curves, along the line between the two charges' minima. A small v is a vacancy. These missed their lab check: half of 16 in HSE06 were 0.12 to 2.3 eV where the measured activation energy is under 0.09, so a high one doesn't show that the real capture is slow."], "members": [{"member": "(+2/+1)"}, {"member": "(+1/0)", "note": "HSE06's is over 2.5."}]}]}